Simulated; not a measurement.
{"material": "amorphous Si₀.₉B₀.₁O₁.₄₂N₀.₃₅ on GaN", "family": "amorphous insulators on GaN and silicon carbide", "design": {"channel": "GaN", "host": "Si", "guest": "B", "share": 0.1, "nitrogen": 0.2}, "what": "one periodic stack of amorphous Si₀.₉B₀.₁O₁.₄₂N₀.₃₅ and GaN(0001), with two interfaces", "formula": "Ga120B5H18N139O76Si44", "method": "Quenched from the melt with the learned potential PET-MAD, and partly relaxed in r²SCAN with the channel's inner planes held. The barriers use this stack's line-up, HSE06 edges for the channel, and dielectric-dependent PBE0 edges for the vibrating glass. The channel is two mirrored halves, whose backs are capped with hydrogen and face each other across a gap.", "check_against_measurements": {"summary": "Barriers for holes were compared with 18 photoemission values from three groups, mostly of simple oxides on GaN. A change of insulator within one group's values was 0.63 eV off, against 1.03 eV for predicting no change, but among the metal oxides alone it was hardly better than predicting no change. Barriers for electrons failed the same check (1.6 eV off, no better than no change), and oxynitrides, the interface's own dipole and the other properties are unchecked.", "properties": {"barrier for holes": {"bar": "missed, with an error in a change of 0.63 eV, where 0.5 was allowed and predicting no change gives 1.03", "least_change_taken_as_resolved": "0.65 eV"}}, "failed": {"barrier for electrons": "an error in a change of 1.63 eV, against a bar of 0.50 and 1.60 for predicting no change"}}, "known_limit": "Against 12 measured cases on GaN and SiC, ten of this method's conduction edges were within about 0.8 eV, as often high as low. MgO's was about 3 eV too low, and that of an oxide of Al and Ti 1.5 eV too high. So a change in the barrier for electrons between insulators was no better than predicting none.", "caveats": ["By our own rule, a cell is partly crystallised if its cations' strongest Bragg peak is over half a perfect crystal's. Glassy ones have 0.15 to 0.4 of it, and some lie between.", "The hybrid's gaps of these glasses can miss those of real films by about 2 eV either way. Silica's is 9.9 eV against a measured 8.9 (Afanas'ev and Stesmans, 2000), and MgO's barriers on GaN are 2.3 eV for holes and 0.1 for electrons, against a measured 1.2 and 2.8 (Supardan and colleagues, 2019)."], "against_photoemission": "This very pair wasn't compared. In the check's SiO₂ on GaN, the barrier for holes is within 0.1 eV of the median of 2 series of measurements (whose values span 1.2 eV). Nitrogen moves the valence edge, and this design may miss by another amount.", "quench_ps": 13.8, "partly_crystallised": false, "strongest_bragg_peak_of_the_cations": 0.241, "barriers_ev": {"electrons": 3.549, "holes": 1.097}, "r2scan_gap_at_one_k_point_ev": 1.25, "largest_force_left_ev_angstrom": 0.07, "structure_from_learned_potential": {"lattice_angstrom": [[9.567, 5.524, 0.0], [-9.567, 5.524, 0.0], [0.0, 0.0, 49.316]], "sites_fractional": [["Ga", 0.9979, 0.5045, 0.571], ["Ga", 0.1833, 0.8392, 0.5683], ["Ga", 0.003, 0.0077, 0.5677], ["Ga", 0.1675, 0.3384, 0.5672], ["Ga", 0.333, 0.6641, 0.5685], ["Ga", 0.333, 0.1717, 0.5667], ["Ga", 0.5143, 0.505, 0.5661], ["Ga", 0.6673, 0.8381, 0.5676], ["Ga", 0.4863, 0.9897, 0.57], ["Ga", 0.6662, 0.339, 0.5695], ["Ga", 0.8354, 0.6788, 0.5699], ["Ga", 0.8328, 0.1702, 0.5668], ["N", 0.1656, 0.6663, 0.5563], ["N", 0.3356, 0.0069, 0.5545], ["N", 0.1645, 0.1721, 0.555], ["N", 0.3399, 0.499, 0.5558], ["N", 0.4973, 0.8321, 0.5563], ["N", 0.5007, 0.3314, 0.5544], ["N", 0.6722, 0.6781, 0.5536], ["N", 0.8362, 0.0056, 0.555], ["N", 0.6593, 0.1602, 0.5572], ["N", 0.8345, 0.5079, 0.5571], ["N", 0.0123, 0.8423, 0.558], ["N", 1.0, 0.3399, 0.5559], ["Ga", 0.1657, 0.666, 0.5164], ["Ga", 0.3339, 0.0008, 0.5154], ["Ga", 0.1662, 0.1672, 0.5155], ["Ga", 0.3347, 0.4999, 0.516], ["Ga", 0.4999, 0.8334, 0.5163], ["Ga", 0.5006, 0.3328, 0.5155], ["Ga", 0.6679, 0.6684, 0.5153], ["Ga", 0.8335, 0.0004, 0.5156], ["Ga", 0.6646, 0.1653, 0.5168], ["Ga", 0.8336, 0.5012, 0.5171], ["Ga", 0.0015, 0.834, 0.5168], ["Ga", 0.0, 0.3349, 0.5161], ["N", 0.0, 0.5, 0.5033], ["N", 0.1667, 0.8333, 0.5033], ["N", 0.0, 0.0, 0.5033], ["N", 0.1667, 0.3333, 0.5033], ["N", 0.3333, 0.6667, 0.5033], ["N", 0.3333, 0.1667, 0.5033], ["N", 0.5, 0.5, 0.5033], ["N", 0.6667, 0.8333, 0.5033], ["N", 0.5, 0.0, 0.5033], ["N", 0.6667, 0.3333, 0.5033], ["N", 0.8333, 0.6667, 0.5033], ["N", 0.8333, 0.1667, 0.5033], ["Ga", 0.0, 0.5, 0.4636], ["Ga", 0.1667, 0.8333, 0.4636], ["Ga", 0.0, 0.0, 0.4636], ["Ga", 0.1667, 0.3333, 0.4636], ["Ga", 0.3333, 0.6667, 0.4636], ["Ga", 0.3333, 0.1667, 0.4636], ["Ga", 0.5, 0.5, 0.4636], ["Ga", 0.6667, 0.8333, 0.4636], ["Ga", 0.5, 0.0, 0.4636], ["Ga", 0.6667, 0.3333, 0.4636], ["Ga", 0.8333, 0.6667, 0.4636], ["Ga", 0.8333, 0.1667, 0.4636], ["N", 0.1667, 0.6667, 0.4506], ["N", 0.3333, 1.0, 0.4506], ["N", 0.1667, 0.1667, 0.4506], ["N", 0.3333, 0.5, 0.4506], ["N", 0.5, 0.8333, 0.4506], ["N", 0.5, 0.3333, 0.4506], ["N", 0.6667, 0.6667, 0.4506], ["N", 0.8333, 1.0, 0.4506], ["N", 0.6667, 0.1667, 0.4506], ["N", 0.8333, 0.5, 0.4506], ["N", 0.0, 0.8333, 0.4506], ["N", 1.0, 0.3333, 0.4506], ["Ga", 0.1667, 0.6667, 0.4109], ["Ga", 0.3333, 1.0, 0.4109], ["Ga", 0.1667, 0.1667, 0.4109], ["Ga", 0.3333, 0.5, 0.4109], ["Ga", 0.5, 0.8333, 0.4109], ["Ga", 0.5, 0.3333, 0.4109], ["Ga", 0.6667, 0.6667, 0.4109], ["Ga", 0.8333, 1.0, 0.4109], ["Ga", 0.6667, 0.1667, 0.4109], ["Ga", 0.8333, 0.5, 0.4109], ["Ga", 0.0, 0.8333, 0.4109], ["Ga", 1.0, 0.3333, 0.4109], ["N", 0.0, 0.5, 0.398], ["N", 0.1667, 0.8333, 0.398], ["N", 0.0, 0.0, 0.398], ["N", 0.1667, 0.3333, 0.398], ["N", 0.3333, 0.6667, 0.398], ["N", 0.3333, 0.1667, 0.398], ["N", 0.5, 0.5, 0.398], ["N", 0.6667, 0.8333, 0.398], ["N", 0.5, 0.0, 0.398], ["N", 0.6667, 0.3333, 0.398], ["N", 0.8333, 0.6667, 0.398], ["N", 0.8333, 0.1667, 0.398], ["Ga", 0.0, 0.5, 0.3583], ["Ga", 0.1667, 0.8333, 0.3583], ["Ga", 0.0, 0.0, 0.3583], ["Ga", 0.1667, 0.3333, 0.3583], ["Ga", 0.3333, 0.6667, 0.3583], ["Ga", 0.3333, 0.1667, 0.3583], ["Ga", 0.5, 0.5, 0.3583], ["Ga", 0.6667, 0.8333, 0.3583], ["Ga", 0.5, 0.0, 0.3583], ["Ga", 0.6667, 0.3333, 0.3583], ["Ga", 0.8333, 0.6667, 0.3583], ["Ga", 0.8333, 0.1667, 0.3583], ["N", 0.1667, 0.6667, 0.3453], ["N", 0.3333, 1.0, 0.3453], ["N", 0.1667, 0.1667, 0.3453], ["N", 0.3333, 0.5, 0.3453], ["N", 0.5, 0.8333, 0.3453], ["N", 0.5, 0.3333, 0.3453], ["N", 0.6667, 0.6667, 0.3453], ["N", 0.8333, 1.0, 0.3453], ["N", 0.6667, 0.1667, 0.3453], ["N", 0.8333, 0.5, 0.3453], ["N", 0.0, 0.8333, 0.3453], ["N", 1.0, 0.3333, 0.3453], ["H", 0.3333, 1.0, 0.3246], ["H", 0.1667, 0.1667, 0.3246], ["H", 0.3333, 0.5, 0.3246], ["H", 0.5, 0.8333, 0.3246], ["H", 0.6667, 0.6667, 0.3246], ["H", 0.6667, 0.1667, 0.3246], ["H", 0.8333, 0.5, 0.3246], ["H", 0.0, 0.8333, 0.3246], ["H", 1.0, 0.3333, 0.3246], ["Ga", 0.0008, 0.511, 0.9953], ["Ga", 0.1679, 0.8382, 0.003], ["Ga", 0.0019, 0.0028, 0.0009], ["Ga", 0.1811, 0.3426, 0.0015], ["Ga", 0.3293, 0.6664, 0.9998], ["Ga", 0.3368, 0.167, 0.0021], ["Ga", 0.4869, 0.4913, 0.0013], ["Ga", 0.6694, 0.8392, 0.0047], ["Ga", 0.4983, 0.0013, 0.9984], ["Ga", 0.6683, 0.3362, 0.9993], ["Ga", 0.8365, 0.6693, 0.0], ["Ga", 0.8285, 0.1617, 0.9961], ["N", 0.1659, 0.6698, 0.0131], ["N", 0.3348, 0.0003, 0.0149], ["N", 0.1686, 0.1706, 0.0134], ["N", 0.3344, 0.5083, 0.0158], ["N", 0.4994, 0.834, 0.0118], ["N", 0.5043, 0.3359, 0.0141], ["N", 0.6623, 0.6644, 0.0104], ["N", 0.8356, 0.0016, 0.0145], ["N", 0.6662, 0.1671, 0.0116], ["N", 0.8363, 0.5027, 0.0126], ["N", 0.0002, 0.8372, 0.0142], ["N", 0.0029, 0.3376, 0.0084], ["Ga", 0.1658, 0.666, 0.0524], ["Ga", 0.3339, 1.0, 0.0535], ["Ga", 0.167, 0.1672, 0.053], ["Ga", 0.3333, 0.501, 0.0541], ["Ga", 0.4983, 0.8334, 0.0526], ["Ga", 0.5014, 0.3334, 0.0531], ["Ga", 0.6663, 0.6652, 0.0526], ["Ga", 0.8348, 0.0018, 0.0535], ["Ga", 0.6666, 0.1666, 0.0515], ["Ga", 0.8346, 0.4999, 0.052], ["Ga", 0.0002, 0.8341, 0.0532], ["Ga", 0.9997, 0.3344, 0.0507], ["N", 0.0, 0.5, 0.0656], ["N", 0.1667, 0.8333, 0.0656], ["N", 0.0, 0.0, 0.0656], ["N", 0.1667, 0.3333, 0.0656], ["N", 0.3333, 0.6667, 0.0656], ["N", 0.3333, 0.1667, 0.0656], ["N", 0.5, 0.5, 0.0656], ["N", 0.6667, 0.8333, 0.0656], ["N", 0.5, 0.0, 0.0656], ["N", 0.6667, 0.3333, 0.0656], ["N", 0.8333, 0.6667, 0.0656], ["N", 0.8333, 0.1667, 0.0656], ["Ga", 0.0, 0.5, 0.1053], ["Ga", 0.1667, 0.8333, 0.1053], ["Ga", 0.0, 0.0, 0.1053], ["Ga", 0.1667, 0.3333, 0.1053], ["Ga", 0.3333, 0.6667, 0.1053], ["Ga", 0.3333, 0.1667, 0.1053], ["Ga", 0.5, 0.5, 0.1053], ["Ga", 0.6667, 0.8333, 0.1053], ["Ga", 0.5, 0.0, 0.1053], ["Ga", 0.6667, 0.3333, 0.1053], ["Ga", 0.8333, 0.6667, 0.1053], ["Ga", 0.8333, 0.1667, 0.1053], ["N", 0.1667, 0.6667, 0.1183], ["N", 0.3333, 1.0, 0.1183], ["N", 0.1667, 0.1667, 0.1183], ["N", 0.3333, 0.5, 0.1183], ["N", 0.5, 0.8333, 0.1183], ["N", 0.5, 0.3333, 0.1183], ["N", 0.6667, 0.6667, 0.1183], ["N", 0.8333, 1.0, 0.1183], ["N", 0.6667, 0.1667, 0.1183], ["N", 0.8333, 0.5, 0.1183], ["N", 0.0, 0.8333, 0.1183], ["N", 1.0, 0.3333, 0.1183], ["Ga", 0.1667, 0.6667, 0.158], ["Ga", 0.3333, 1.0, 0.158], ["Ga", 0.1667, 0.1667, 0.158], ["Ga", 0.3333, 0.5, 0.158], ["Ga", 0.5, 0.8333, 0.158], ["Ga", 0.5, 0.3333, 0.158], ["Ga", 0.6667, 0.6667, 0.158], ["Ga", 0.8333, 1.0, 0.158], ["Ga", 0.6667, 0.1667, 0.158], ["Ga", 0.8333, 0.5, 0.158], ["Ga", 0.0, 0.8333, 0.158], ["Ga", 1.0, 0.3333, 0.158], ["N", 0.0, 0.5, 0.171], ["N", 0.1667, 0.8333, 0.171], ["N", 0.0, 0.0, 0.171], ["N", 0.1667, 0.3333, 0.171], ["N", 0.3333, 0.6667, 0.171], ["N", 0.3333, 0.1667, 0.171], ["N", 0.5, 0.5, 0.171], ["N", 0.6667, 0.8333, 0.171], ["N", 0.5, 0.0, 0.171], ["N", 0.6667, 0.3333, 0.171], ["N", 0.8333, 0.6667, 0.171], ["N", 0.8333, 0.1667, 0.171], ["Ga", 0.0, 0.5, 0.2107], ["Ga", 0.1667, 0.8333, 0.2107], ["Ga", 0.0, 0.0, 0.2107], ["Ga", 0.1667, 0.3333, 0.2107], ["Ga", 0.3333, 0.6667, 0.2107], ["Ga", 0.3333, 0.1667, 0.2107], ["Ga", 0.5, 0.5, 0.2107], ["Ga", 0.6667, 0.8333, 0.2107], ["Ga", 0.5, 0.0, 0.2107], ["Ga", 0.6667, 0.3333, 0.2107], ["Ga", 0.8333, 0.6667, 0.2107], ["Ga", 0.8333, 0.1667, 0.2107], ["N", 0.1667, 0.6667, 0.2236], ["N", 0.3333, 1.0, 0.2236], ["N", 0.1667, 0.1667, 0.2236], ["N", 0.3333, 0.5, 0.2236], ["N", 0.5, 0.8333, 0.2236], ["N", 0.5, 0.3333, 0.2236], ["N", 0.6667, 0.6667, 0.2236], ["N", 0.8333, 1.0, 0.2236], ["N", 0.6667, 0.1667, 0.2236], ["N", 0.8333, 0.5, 0.2236], ["N", 0.0, 0.8333, 0.2236], ["N", 1.0, 0.3333, 0.2236], ["H", 0.3333, 1.0, 0.2443], ["H", 0.1667, 0.1667, 0.2443], ["H", 0.3333, 0.5, 0.2443], ["H", 0.5, 0.8333, 0.2443], ["H", 0.6667, 0.6667, 0.2443], ["H", 0.6667, 0.1667, 0.2443], ["H", 0.8333, 0.5, 0.2443], ["H", 0.0, 0.8333, 0.2443], ["H", 1.0, 0.3333, 0.2443], ["O", 0.6706, 0.3879, 0.8719], ["O", 0.018, 0.7811, 0.9192], ["N", 0.3505, 0.8155, 0.6626], ["Si", 0.8641, 0.0676, 0.8326], ["Si", 0.7439, 0.2302, 0.6237], ["O", 0.5278, 0.3773, 0.9342], ["O", 0.3223, 0.0096, 0.6394], ["O", 0.6905, 0.3066, 0.6045], ["O", 0.6324, 0.0665, 0.6315], ["Si", 0.437, 0.0567, 0.7279], ["O", 0.2922, 0.6056, 0.6031], ["O", 0.988, 0.4896, 0.6084], ["O", 0.1504, 0.643, 0.6993], ["O", 0.394, 0.0209, 0.7595], ["O", 0.3088, 0.4373, 0.8442], ["O", 0.3003, 0.6525, 0.8647], ["O", 0.1859, 0.8513, 0.8771], ["Si", 0.1232, 0.197, 0.6718], ["Si", 0.781, 0.4006, 0.7621], ["O", 0.3633, 0.9104, 0.7092], ["Si", 0.3924, 0.1008, 0.834], ["Si", 0.6809, 0.4867, 0.7152], ["O", 0.666, 0.374, 0.7381], ["O", 0.8472, 0.3062, 0.7508], ["O", 0.7649, 0.4767, 0.9206], ["O", 0.8338, 0.0615, 0.7408], ["Si", 0.4942, 0.4461, 0.6468], ["N", 0.4269, 0.1059, 0.869], ["Si", 0.1217, 0.2784, 0.9183], ["Si", 0.0136, 0.7184, 0.9495], ["Si", 0.2792, 0.3399, 0.8701], ["Si", 0.9004, 0.0002, 0.8873], ["O", 0.3415, 0.6306, 0.8128], ["Si", 0.7574, 0.5295, 0.8904], ["N", 0.9712, 0.1106, 0.9153], ["Si", 0.6772, 0.1817, 0.805], ["Si", 0.6554, 0.1023, 0.6646], ["O", 0.8218, 0.8839, 0.6509], ["O", 0.8, 0.1654, 0.8218], ["O", 0.4269, 0.3628, 0.8816], ["O", 0.371, 0.4595, 0.6312], ["O", 0.1953, 0.1384, 0.6511], ["O", 0.3149, 0.0091, 0.9197], ["Si", 0.7044, 0.5128, 0.7943], ["Si", 0.2934, 0.8567, 0.6321], ["Si", 0.3529, 0.7105, 0.8952], ["O", 0.0992, 0.3809, 0.9389], ["Si", 0.0416, 0.57, 0.637], ["O", 0.3423, 0.8754, 0.5992], ["O", 0.8759, 0.7006, 0.964], ["O", 0.2495, 0.2572, 0.9278], ["N", 0.3464, 0.1475, 0.9648], ["B", 0.6624, 0.4048, 0.9402], ["O", 0.3951, 0.573, 0.7617], ["O", 0.4681, 0.2904, 0.6422], ["Si", 0.5063, 0.5989, 0.6978], ["Si", 0.9297, 0.9876, 0.7341], ["O", 0.6866, 0.866, 0.6044], ["O", 0.0958, 0.0778, 0.7399], ["O", 0.2206, 0.0172, 0.829], ["Si", 0.9936, 0.1852, 0.622], ["Si", 0.3213, 0.996, 0.9522], ["O", 0.4181, 0.818, 0.7766], ["O", 0.8238, 0.6343, 0.7172], ["O", 0.2929, 0.1602, 0.6021], ["O", 0.9646, 0.0289, 0.6075], ["N", 0.7887, 0.0926, 0.961], ["O", 0.1967, 0.1787, 0.863], ["N", 0.493, 0.0617, 0.8132], ["Si", 0.3775, 0.6049, 0.8431], ["Si", 0.3231, 0.1518, 0.6334], ["O", 0.864, 0.2006, 0.6068], ["O", 0.4693, 0.2742, 0.8339], ["O", 0.9099, 0.6373, 0.8769], ["O", 0.6104, 0.5005, 0.5965], ["O", 0.898, 0.9529, 0.7014], ["Si", 0.025, 0.7976, 0.8864], ["O", 0.7427, 0.8714, 0.8931], ["O", 0.2227, 0.6364, 0.9157], ["Si", 0.3396, 0.9651, 0.8899], ["N", 0.1966, 0.2572, 0.7002], ["O", 0.6741, 0.614, 0.8909], ["N", 0.8393, 0.5772, 0.7699], ["O", 0.5059, 0.0638, 0.6768], ["N", 0.557, 0.6894, 0.8501], ["O", 0.3634, 0.3949, 0.972], ["O", 0.2952, 0.6063, 0.9648], ["Si", 0.2458, 0.1983, 0.7265], ["O", 0.9124, 0.5312, 0.658], ["O", 0.4792, 0.6797, 0.902], ["Si", 0.2652, 0.6487, 0.6771], ["Si", 0.5046, 0.2886, 0.8669], ["Si", 0.8189, 0.8678, 0.6186], ["B", 0.1213, 0.7041, 0.7189], ["Si", 0.4578, 0.4689, 0.7546], ["O", 0.7127, 0.0113, 0.6795], ["O", 0.555, 0.4718, 0.7798], ["N", 0.764, 0.279, 0.6574], ["N", 0.6544, 0.0798, 0.777], ["O", 0.4326, 0.9547, 0.9634], ["N", 0.7132, 0.3506, 0.7951], ["N", 0.0368, 0.5792, 0.9574], ["O", 0.5927, 0.7344, 0.7941], ["Si", 0.7392, 0.1345, 0.7472], ["Si", 0.9056, 0.0646, 0.9478], ["O", 0.6517, 0.5739, 0.6409], ["N", 0.8254, 0.7248, 0.607], ["N", 0.9976, 0.2015, 0.6546], ["O", 0.7293, 0.6292, 0.8177], ["O", 0.8817, 0.8408, 0.7505], ["Si", 0.6671, 0.7372, 0.8224], ["Si", 0.7673, 0.8994, 0.6806], ["O", 0.1342, 0.3264, 0.6074], ["O", 0.0176, 0.0865, 0.8239], ["O", 0.0, 0.016, 0.9637], ["N", 0.995, 0.9269, 0.8716], ["O", 0.178, 0.3645, 0.8902], ["Si", 0.9101, 0.7091, 0.7452], ["B", 0.4055, 0.9285, 0.6827], ["Si", 0.4773, 0.9827, 0.7818], ["O", 0.6955, 0.3631, 0.963], ["O", 0.3263, 0.314, 0.7504], ["Si", 0.4342, 0.687, 0.7856], ["O", 0.1627, 0.8601, 0.9633], ["O", 0.8822, 0.0977, 0.8649], ["O", 0.6089, 0.1067, 0.7263], ["O", 0.3696, 0.6182, 0.6951], ["B", 0.6976, 0.5998, 0.6148], ["O", 0.7026, 0.4232, 0.6862], ["Si", 0.3753, 0.2941, 0.9489], ["Si", 0.243, 0.4846, 0.6249], ["Si", 0.6161, 0.7166, 0.884], ["O", 0.6381, 0.7497, 0.6896], ["Si", 0.1038, 0.0426, 0.8454], ["O", 0.7708, 0.9023, 0.8264], ["B", 0.7941, 0.4143, 0.6682], ["O", 0.4741, 0.4733, 0.6774], ["N", 0.0752, 0.751, 0.7377], ["N", 0.1704, 0.5339, 0.6508], ["Si", 0.1649, 0.5525, 0.9444], ["N", 0.5505, 0.5283, 0.7245], ["O", 0.3601, 0.1436, 0.7188], ["O", 0.1267, 0.739, 0.6304], ["O", 0.421, 0.8784, 0.8937]]}, "structure_after_r2scan": {"lattice_angstrom": [[9.567, 5.524, 0.0], [-9.567, 5.524, 0.0], [0.0, 0.0, 49.316]], "sites_fractional": [["Ga", 0.9969, 0.502, 0.5712], ["Ga", 0.1838, 0.8375, 0.5703], ["Ga", 0.0018, 0.0045, 0.5685], ["Ga", 0.1653, 0.3355, 0.5676], ["Ga", 0.3291, 0.6615, 0.5692], ["Ga", 0.3299, 0.1671, 0.5671], ["Ga", 0.5128, 0.5015, 0.5665], ["Ga", 0.666, 0.8354, 0.568], ["Ga", 0.4883, 0.9919, 0.5686], ["Ga", 0.664, 0.3393, 0.5707], ["Ga", 0.8344, 0.6754, 0.5703], ["Ga", 0.8315, 0.1683, 0.5671], ["N", 0.1636, 0.6645, 0.5563], ["N", 0.3341, 0.0035, 0.5544], ["N", 0.1625, 0.1696, 0.5552], ["N", 0.3385, 0.4969, 0.5563], ["N", 0.4952, 0.8299, 0.5567], ["N", 0.4972, 0.3272, 0.5545], ["N", 0.6706, 0.675, 0.5539], ["N", 0.8351, 0.0034, 0.5553], ["N", 0.6607, 0.1607, 0.5566], ["N", 0.833, 0.5049, 0.5572], ["N", 0.0116, 0.8402, 0.5584], ["N", 0.999, 0.3374, 0.556], ["Ga", 0.1652, 0.666, 0.5167], ["Ga", 0.3333, 0.0001, 0.5155], ["Ga", 0.1658, 0.167, 0.5158], ["Ga", 0.3345, 0.4996, 0.5163], ["Ga", 0.4995, 0.8329, 0.5165], ["Ga", 0.5002, 0.3321, 0.5157], ["Ga", 0.6678, 0.668, 0.5155], ["Ga", 0.8336, 0.0003, 0.516], ["Ga", 0.6651, 0.1657, 0.5167], ["Ga", 0.8333, 0.5007, 0.5173], ["Ga", 0.0019, 0.8338, 0.5173], ["Ga", 0.9999, 0.3347, 0.5163], ["N", 0.0, 0.5, 0.5033], ["N", 0.1667, 0.8333, 0.5033], ["N", 0.0, 0.0, 0.5033], ["N", 0.1667, 0.3333, 0.5033], ["N", 0.3333, 0.6667, 0.5033], ["N", 0.3333, 0.1667, 0.5033], ["N", 0.5, 0.5, 0.5033], ["N", 0.6667, 0.8333, 0.5033], ["N", 0.5, 0.0, 0.5033], ["N", 0.6667, 0.3333, 0.5033], ["N", 0.8333, 0.6667, 0.5033], ["N", 0.8333, 0.1667, 0.5033], ["Ga", 0.0, 0.5, 0.4636], ["Ga", 0.1667, 0.8333, 0.4636], ["Ga", 0.0, 0.0, 0.4636], ["Ga", 0.1667, 0.3333, 0.4636], ["Ga", 0.3333, 0.6667, 0.4636], ["Ga", 0.3333, 0.1667, 0.4636], ["Ga", 0.5, 0.5, 0.4636], ["Ga", 0.6667, 0.8333, 0.4636], ["Ga", 0.5, 0.0, 0.4636], ["Ga", 0.6667, 0.3333, 0.4636], ["Ga", 0.8333, 0.6667, 0.4636], ["Ga", 0.8333, 0.1667, 0.4636], ["N", 0.1667, 0.6667, 0.4506], ["N", 0.3333, 1.0, 0.4506], ["N", 0.1667, 0.1667, 0.4506], ["N", 0.3333, 0.5, 0.4506], ["N", 0.5, 0.8333, 0.4506], ["N", 0.5, 0.3333, 0.4506], ["N", 0.6667, 0.6667, 0.4506], ["N", 0.8333, 1.0, 0.4506], ["N", 0.6667, 0.1667, 0.4506], ["N", 0.8333, 0.5, 0.4506], ["N", 0.0, 0.8333, 0.4506], ["N", 1.0, 0.3333, 0.4506], ["Ga", 0.1667, 0.6667, 0.4109], ["Ga", 0.3333, 1.0, 0.4109], ["Ga", 0.1667, 0.1667, 0.4109], ["Ga", 0.3333, 0.5, 0.4109], ["Ga", 0.5, 0.8333, 0.4109], ["Ga", 0.5, 0.3333, 0.4109], ["Ga", 0.6667, 0.6667, 0.4109], ["Ga", 0.8333, 1.0, 0.4109], ["Ga", 0.6667, 0.1667, 0.4109], ["Ga", 0.8333, 0.5, 0.4109], ["Ga", 0.0, 0.8333, 0.4109], ["Ga", 1.0, 0.3333, 0.4109], ["N", 0.0, 0.5, 0.398], ["N", 0.1667, 0.8333, 0.398], ["N", 0.0, 0.0, 0.398], ["N", 0.1667, 0.3333, 0.398], ["N", 0.3333, 0.6667, 0.398], ["N", 0.3333, 0.1667, 0.398], ["N", 0.5, 0.5, 0.398], ["N", 0.6667, 0.8333, 0.398], ["N", 0.5, 0.0, 0.398], ["N", 0.6667, 0.3333, 0.398], ["N", 0.8333, 0.6667, 0.398], ["N", 0.8333, 0.1667, 0.398], ["Ga", 0.0, 0.5, 0.3583], ["Ga", 0.1667, 0.8333, 0.3583], ["Ga", 0.0, 0.0, 0.3583], ["Ga", 0.1667, 0.3333, 0.3583], ["Ga", 0.3333, 0.6667, 0.3583], ["Ga", 0.3333, 0.1667, 0.3583], ["Ga", 0.5, 0.5, 0.3583], ["Ga", 0.6667, 0.8333, 0.3583], ["Ga", 0.5, 0.0, 0.3583], ["Ga", 0.6667, 0.3333, 0.3583], ["Ga", 0.8333, 0.6667, 0.3583], ["Ga", 0.8333, 0.1667, 0.3583], ["N", 0.1667, 0.6667, 0.3453], ["N", 0.3333, 1.0, 0.3453], ["N", 0.1667, 0.1667, 0.3453], ["N", 0.3333, 0.5, 0.3453], ["N", 0.5, 0.8333, 0.3453], ["N", 0.5, 0.3333, 0.3453], ["N", 0.6667, 0.6667, 0.3453], ["N", 0.8333, 1.0, 0.3453], ["N", 0.6667, 0.1667, 0.3453], ["N", 0.8333, 0.5, 0.3453], ["N", 0.0, 0.8333, 0.3453], ["N", 1.0, 0.3333, 0.3453], ["H", 0.3333, 1.0, 0.3246], ["H", 0.1667, 0.1667, 0.3246], ["H", 0.3333, 0.5, 0.3246], ["H", 0.5, 0.8333, 0.3246], ["H", 0.6667, 0.6667, 0.3246], ["H", 0.6667, 0.1667, 0.3246], ["H", 0.8333, 0.5, 0.3246], ["H", 0.0, 0.8333, 0.3246], ["H", 1.0, 0.3333, 0.3246], ["Ga", 0.9992, 0.5074, 0.9957], ["Ga", 0.1664, 0.8348, 0.003], ["Ga", 0.005, 0.0038, 0.0027], ["Ga", 0.1852, 0.3426, 0.9997], ["Ga", 0.329, 0.664, 0.9997], ["Ga", 0.3368, 0.1648, 0.0022], ["Ga", 0.4879, 0.4924, 0.0013], ["Ga", 0.6779, 0.8544, 0.9975], ["Ga", 0.4944, 0.9955, 0.9983], ["Ga", 0.6681, 0.3343, 0.9993], ["Ga", 0.8337, 0.6686, 0.0002], ["Ga", 0.8258, 0.1495, 0.9978], ["N", 0.1648, 0.667, 0.0132], ["N", 0.3336, 0.9974, 0.015], ["N", 0.1718, 0.1717, 0.0139], ["N", 0.3347, 0.507, 0.0159], ["N", 0.501, 0.8322, 0.0112], ["N", 0.5048, 0.3352, 0.0139], ["N", 0.6623, 0.6695, 0.0092], ["N", 0.84, 0.0012, 0.0161], ["N", 0.6657, 0.1633, 0.011], ["N", 0.8351, 0.5011, 0.0126], ["N", 0.0003, 0.835, 0.0144], ["N", 0.0012, 0.332, 0.0072], ["Ga", 0.1662, 0.6659, 0.0524], ["Ga", 0.3338, 0.9996, 0.0535], ["Ga", 0.1673, 0.1677, 0.053], ["Ga", 0.3333, 0.5009, 0.054], ["Ga", 0.5002, 0.833, 0.0515], ["Ga", 0.5014, 0.3338, 0.053], ["Ga", 0.6659, 0.6681, 0.0512], ["Ga", 0.8338, 0.0001, 0.054], ["Ga", 0.6662, 0.1659, 0.0515], ["Ga", 0.8342, 0.5, 0.052], ["Ga", 0.9999, 0.8336, 0.0533], ["Ga", 0.9999, 0.3332, 0.0505], ["N", 0.0, 0.5, 0.0656], ["N", 0.1667, 0.8333, 0.0656], ["N", 0.0, 0.0, 0.0656], ["N", 0.1667, 0.3333, 0.0656], ["N", 0.3333, 0.6667, 0.0656], ["N", 0.3333, 0.1667, 0.0656], ["N", 0.5, 0.5, 0.0656], ["N", 0.6667, 0.8333, 0.0656], ["N", 0.5, 0.0, 0.0656], ["N", 0.6667, 0.3333, 0.0656], ["N", 0.8333, 0.6667, 0.0656], ["N", 0.8333, 0.1667, 0.0656], ["Ga", 0.0, 0.5, 0.1053], ["Ga", 0.1667, 0.8333, 0.1053], ["Ga", 0.0, 0.0, 0.1053], ["Ga", 0.1667, 0.3333, 0.1053], ["Ga", 0.3333, 0.6667, 0.1053], ["Ga", 0.3333, 0.1667, 0.1053], ["Ga", 0.5, 0.5, 0.1053], ["Ga", 0.6667, 0.8333, 0.1053], ["Ga", 0.5, 0.0, 0.1053], ["Ga", 0.6667, 0.3333, 0.1053], ["Ga", 0.8333, 0.6667, 0.1053], ["Ga", 0.8333, 0.1667, 0.1053], ["N", 0.1667, 0.6667, 0.1183], ["N", 0.3333, 1.0, 0.1183], ["N", 0.1667, 0.1667, 0.1183], ["N", 0.3333, 0.5, 0.1183], ["N", 0.5, 0.8333, 0.1183], ["N", 0.5, 0.3333, 0.1183], ["N", 0.6667, 0.6667, 0.1183], ["N", 0.8333, 1.0, 0.1183], ["N", 0.6667, 0.1667, 0.1183], ["N", 0.8333, 0.5, 0.1183], ["N", 0.0, 0.8333, 0.1183], ["N", 1.0, 0.3333, 0.1183], ["Ga", 0.1667, 0.6667, 0.158], ["Ga", 0.3333, 1.0, 0.158], ["Ga", 0.1667, 0.1667, 0.158], ["Ga", 0.3333, 0.5, 0.158], ["Ga", 0.5, 0.8333, 0.158], ["Ga", 0.5, 0.3333, 0.158], ["Ga", 0.6667, 0.6667, 0.158], ["Ga", 0.8333, 1.0, 0.158], ["Ga", 0.6667, 0.1667, 0.158], ["Ga", 0.8333, 0.5, 0.158], ["Ga", 0.0, 0.8333, 0.158], ["Ga", 1.0, 0.3333, 0.158], ["N", 0.0, 0.5, 0.171], ["N", 0.1667, 0.8333, 0.171], ["N", 0.0, 0.0, 0.171], ["N", 0.1667, 0.3333, 0.171], ["N", 0.3333, 0.6667, 0.171], ["N", 0.3333, 0.1667, 0.171], ["N", 0.5, 0.5, 0.171], ["N", 0.6667, 0.8333, 0.171], ["N", 0.5, 0.0, 0.171], ["N", 0.6667, 0.3333, 0.171], ["N", 0.8333, 0.6667, 0.171], ["N", 0.8333, 0.1667, 0.171], ["Ga", 0.0, 0.5, 0.2107], ["Ga", 0.1667, 0.8333, 0.2107], ["Ga", 0.0, 0.0, 0.2107], ["Ga", 0.1667, 0.3333, 0.2107], ["Ga", 0.3333, 0.6667, 0.2107], ["Ga", 0.3333, 0.1667, 0.2107], ["Ga", 0.5, 0.5, 0.2107], ["Ga", 0.6667, 0.8333, 0.2107], ["Ga", 0.5, 0.0, 0.2107], ["Ga", 0.6667, 0.3333, 0.2107], ["Ga", 0.8333, 0.6667, 0.2107], ["Ga", 0.8333, 0.1667, 0.2107], ["N", 0.1667, 0.6667, 0.2236], ["N", 0.3333, 1.0, 0.2236], ["N", 0.1667, 0.1667, 0.2236], ["N", 0.3333, 0.5, 0.2236], ["N", 0.5, 0.8333, 0.2236], ["N", 0.5, 0.3333, 0.2236], ["N", 0.6667, 0.6667, 0.2236], ["N", 0.8333, 1.0, 0.2236], ["N", 0.6667, 0.1667, 0.2236], ["N", 0.8333, 0.5, 0.2236], ["N", 0.0, 0.8333, 0.2236], ["N", 1.0, 0.3333, 0.2236], ["H", 0.3333, 1.0, 0.2443], ["H", 0.1667, 0.1667, 0.2443], ["H", 0.3333, 0.5, 0.2443], ["H", 0.5, 0.8333, 0.2443], ["H", 0.6667, 0.6667, 0.2443], ["H", 0.6667, 0.1667, 0.2443], ["H", 0.8333, 0.5, 0.2443], ["H", 0.0, 0.8333, 0.2443], ["H", 1.0, 0.3333, 0.2443], ["O", 0.6548, 0.3685, 0.8718], ["O", 0.0077, 0.7685, 0.9193], ["N", 0.335, 0.797, 0.6627], ["Si", 0.8463, 0.0463, 0.8332], ["Si", 0.7294, 0.2095, 0.6241], ["O", 0.5168, 0.3712, 0.9353], ["O", 0.3013, 0.9921, 0.6418], ["O", 0.6727, 0.2829, 0.6048], ["O", 0.62, 0.0448, 0.6315], ["Si", 0.42, 0.0341, 0.7284], ["O", 0.2765, 0.5953, 0.6031], ["O", 0.9755, 0.4781, 0.6082], ["O", 0.1318, 0.6219, 0.6989], ["O", 0.3763, 0.9979, 0.7599], ["O", 0.2914, 0.4142, 0.8453], ["O", 0.285, 0.6322, 0.8646], ["O", 0.172, 0.8335, 0.8775], ["Si", 0.1096, 0.1842, 0.6723], ["Si", 0.7626, 0.3761, 0.762], ["O", 0.3475, 0.889, 0.7093], ["Si", 0.3752, 0.0804, 0.8339], ["Si", 0.6639, 0.4635, 0.715], ["O", 0.6493, 0.35, 0.7376], ["O", 0.8287, 0.2809, 0.7513], ["O", 0.7509, 0.4593, 0.9204], ["O", 0.8163, 0.0358, 0.7416], ["Si", 0.4819, 0.4322, 0.6457], ["N", 0.413, 0.0862, 0.8689], ["Si", 0.1019, 0.2569, 0.9195], ["Si", 0.007, 0.7095, 0.9495], ["Si", 0.2614, 0.3168, 0.8712], ["Si", 0.8802, 0.9776, 0.8878], ["O", 0.3252, 0.6034, 0.8127], ["Si", 0.7431, 0.5103, 0.89], ["N", 0.9474, 0.0871, 0.9171], ["Si", 0.6587, 0.1589, 0.8051], ["Si", 0.6408, 0.08, 0.6647], ["O", 0.8119, 0.8679, 0.6514], ["O", 0.7796, 0.1414, 0.8226], ["O", 0.4098, 0.3396, 0.8825], ["O", 0.3668, 0.4541, 0.6288], ["O", 0.1856, 0.1346, 0.6505], ["O", 0.306, 0.9959, 0.9196], ["Si", 0.6884, 0.4903, 0.794], ["Si", 0.2738, 0.8406, 0.6333], ["Si", 0.3376, 0.6893, 0.8951], ["O", 0.0781, 0.3594, 0.9401], ["Si", 0.0263, 0.5523, 0.6374], ["O", 0.3203, 0.8641, 0.6001], ["O", 0.8723, 0.6978, 0.9643], ["O", 0.2327, 0.2412, 0.9291], ["N", 0.3392, 0.1381, 0.9649], ["B", 0.6501, 0.3919, 0.9402], ["O", 0.3812, 0.552, 0.7615], ["O", 0.4551, 0.2766, 0.6405], ["Si", 0.4892, 0.5772, 0.6975], ["Si", 0.9129, 0.9628, 0.7346], ["O", 0.6815, 0.8534, 0.6047], ["O", 0.0791, 0.0538, 0.7403], ["O", 0.2032, 0.9976, 0.8296], ["Si", 0.9843, 0.1739, 0.6226], ["Si", 0.3145, 0.9871, 0.952], ["O", 0.399, 0.7942, 0.7771], ["O", 0.808, 0.6095, 0.7174], ["O", 0.2761, 0.1314, 0.6018], ["O", 0.9578, 0.0188, 0.608], ["N", 0.7453, 0.9996, 0.9664], ["O", 0.1778, 0.1551, 0.8647], ["N", 0.475, 0.0404, 0.8133], ["Si", 0.361, 0.5816, 0.8432], ["Si", 0.3088, 0.1355, 0.6335], ["O", 0.8541, 0.1877, 0.6071], ["O", 0.4507, 0.2539, 0.8341], ["O", 0.8976, 0.6184, 0.8774], ["O", 0.6136, 0.49, 0.5958], ["O", 0.8811, 0.9289, 0.7019], ["Si", 0.011, 0.7799, 0.8863], ["O", 0.7236, 0.8493, 0.8941], ["O", 0.2092, 0.6143, 0.916], ["Si", 0.3265, 0.9466, 0.8899], ["N", 0.1799, 0.2373, 0.7011], ["O", 0.6606, 0.5953, 0.891], ["N", 0.8233, 0.5528, 0.7699], ["O", 0.4925, 0.0435, 0.677], ["N", 0.5404, 0.6675, 0.8502], ["O", 0.3524, 0.3834, 0.9729], ["O", 0.2744, 0.5817, 0.9662], ["Si", 0.2288, 0.1751, 0.727], ["O", 0.8947, 0.5086, 0.6579], ["O", 0.4622, 0.6562, 0.9022], ["Si", 0.2499, 0.6303, 0.6774], ["Si", 0.4882, 0.2681, 0.8669], ["Si", 0.8136, 0.8563, 0.6192], ["B", 0.1036, 0.6831, 0.7187], ["Si", 0.4416, 0.4461, 0.7543], ["O", 0.6975, 0.9891, 0.6798], ["O", 0.5397, 0.4518, 0.7796], ["N", 0.7473, 0.2566, 0.6577], ["N", 0.6365, 0.0557, 0.7774], ["O", 0.4267, 0.948, 0.9636], ["N", 0.6957, 0.3278, 0.7952], ["N", 0.0261, 0.5685, 0.9575], ["O", 0.5773, 0.7164, 0.7944], ["Si", 0.7218, 0.1095, 0.7476], ["Si", 0.8849, 0.0252, 0.9491], ["O", 0.6414, 0.5586, 0.6406], ["N", 0.8218, 0.7144, 0.6076], ["N", 0.9834, 0.1875, 0.6552], ["O", 0.7122, 0.6064, 0.8177], ["O", 0.865, 0.8157, 0.7507], ["Si", 0.6515, 0.7156, 0.8225], ["Si", 0.7524, 0.8775, 0.681], ["O", 0.1248, 0.3149, 0.6076], ["O", 0.0018, 0.0699, 0.8248], ["O", 0.0082, 0.0242, 0.9654], ["N", 0.9769, 0.9065, 0.8722], ["O", 0.158, 0.3405, 0.8911], ["Si", 0.895, 0.685, 0.7453], ["B", 0.391, 0.909, 0.683], ["Si", 0.4593, 0.9591, 0.782], ["O", 0.6845, 0.3484, 0.9628], ["O", 0.3107, 0.2902, 0.751], ["Si", 0.4181, 0.6642, 0.7856], ["O", 0.157, 0.8506, 0.9633], ["O", 0.8635, 0.0763, 0.8657], ["O", 0.5912, 0.0817, 0.7268], ["O", 0.3543, 0.6005, 0.6955], ["B", 0.6948, 0.5882, 0.6151], ["O", 0.6843, 0.4018, 0.6857], ["Si", 0.363, 0.2833, 0.9493], ["Si", 0.2333, 0.4742, 0.6247], ["Si", 0.5992, 0.6949, 0.8839], ["O", 0.6226, 0.7269, 0.6891], ["Si", 0.0867, 0.023, 0.8458], ["O", 0.7578, 0.8795, 0.8276], ["B", 0.7762, 0.392, 0.6682], ["O", 0.4539, 0.4546, 0.676], ["N", 0.0607, 0.7297, 0.7382], ["N", 0.1567, 0.5162, 0.6508], ["Si", 0.1487, 0.5335, 0.9447], ["N", 0.5322, 0.5039, 0.7239], ["O", 0.3429, 0.1207, 0.7191], ["O", 0.1079, 0.7218, 0.6323], ["O", 0.4049, 0.8572, 0.8944]]}, "definitions": "The barrier for holes is the channel's valence edge less the insulator's, and that for electrons is the insulator's conduction edge less the channel's. By our own rule, the glass's valence edge passes over one filled level for every 20 anions, which in oxides usually puts it 0.2 to 0.7 eV under the highest, and with nitrogen can put it further. Its conduction edge passes over up to as many empty levels that are spread over fewer than ten atoms.", "run_times": ["r²SCAN and HSE06 on the channel's crystal (4 atoms): 11 s on 16 vCPUs (Intel Xeon).", "melt, quench and vibrations of the glass with PET-MAD, 6 runs (119 atoms): 2,211 to 2,917 s each on 4 vCPUs (AMD EPYC).", "r²SCAN relaxation of the glass in the DFT code, 6 runs (119 atoms): 170 to 788 s each on 16 vCPUs (Intel Xeon).", "levels of the glass in the DFT code, once with HSE06 and twice with dielectric-dependent PBE0, 6 runs (119 atoms): 222 to 330 s each on 16 vCPUs (AMD EPYC, Intel Xeon).", "melt and quench of the insulator on the channel with PET-MAD, 10 runs (312 atoms): 1,081 to 2,598 s each on 16 vCPUs (AMD EPYC, Intel Xeon).", "r²SCAN relaxation of the stack in the DFT code, 10 runs (402 atoms): 479 to 1,534 s each on 16 vCPUs (AMD EPYC, Intel Xeon)."]}